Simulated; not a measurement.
{"formula": "KAg2PS4", "space_group": "I-42m", "property": "relaxed structure and ground state", "method": {"name": "optB88-vdW", "program": "VASP 6.6.1", "in_general": "The crystal is relaxed with density functional theory in VASP, a plane-wave PAW code, using optB88-vdW, a nonlocal van der Waals functional, with spin. DFT starts from a learned potential's guess (PET-MAD or PET-OMat) where that lies near the starting structure, and from the starting structure too where the guess goes far. A few collinear magnetic orders are tried wherever a moment survives, and the relaxation keeps the starting symmetry unless such an order lowers it. All this is at 0 K, for perfectly ordered crystals, without zero-point energy, spin–orbit coupling or a Hubbard U. VASP gives the energies, forces and stresses, and our own optimiser moves the atoms and the cell, with the stress corrected for the finite cutoff."}, "values": {"volume_Å3_per_atom": 22.72, "density_g_per_cm3": 3.78, "formation_energy_eV_per_atom": -0.534, "band_gap_eV": 0.95, "least_direct_gap_eV": 1.66, "magnetic_order": "none"}, "structure": {"cell": {"a": 6.676, "c": 8.155}, "sites": [["K", "2a", 0, 0, 0], ["Ag", "4d", 0, 0.5, 0.25], ["P", "2b", 0, 0, 0.5], ["S", "8i", 0.1828, 0.1828, 0.3585]], "relaxed_in": "optB88-vdW", "starting_structure": "a measured one from the Crystallography Open Database", "before_relaxation": {"space_group": "I-42m", "cell": {"a": 6.647, "c": 8.169}, "sites": [["K", "2a", 0, 0, 0], ["Ag", "4d", 0, 0.5, 0.25], ["P", "2b", 0, 0, 0.5], ["S", "8i", 0.1813, 0.1813, 0.3602]]}}, "measured": ["Measured at an unlisted temperature: a = 6.647 Å and c = 8.169 Å (Wu and Bensch, Journal of Solid State Chemistry, 2008; COD 1509658). The relaxed volume is 0.7% larger. In the measured cell, the relaxed fractional coordinates put every atom within 0.02 Å of its measured place."], "notes_on_the_results": {"notes": ["Relaxed KAg₂PS₄: space group I-42m, 8 atoms in the primitive cell, 22.72 Å³ per atom, 3.78 g/cm³", "Neighbours: K has 8 S (4 at 3.21 and 4 at 3.40 Å) [KS₈ triangular dodecahedron]. Ag has 4 S at 2.60 Å [AgS₄, with angles of 97 and 140°]. P has 4 S at 2.08 Å. S has 1 P at 2.08 Å, 2 Ag at 2.60 Å and 2 K at 3.21 and 3.40 Å. The shortest K–Ag distance is 3.91 Å.", "Formation energy: −0.534 eV per atom, from bcc K (space group Im-3m), fcc Ag (space group Fm-3m), black P (space group Cmce; measured enthalpies start from red P or else from white P, which lies higher) and orthorhombic S₈ (space group Fddd).", "Magnetism: no moments survive from a start with parallel spins.", "Band gap (optB88-vdW): 0.95 eV, indirect, from the zone-boundary point k = (0, 0, 1) to Γ. The least direct gap is 1.66 eV, at the zone-boundary point k = (0, 0, 1). Here k is in the reciprocal axes of the conventional cell."]}, "run_times": {"this_calculation": ["VASP, optB88-vdW single point, 2 runs (8 atoms): 33 s (3×3×3 k-mesh, spin-polarised, light settings) and 65 s (5×5×5 k-mesh) on 16 vCPUs (Intel Xeon).", "The learned potential PET-OMat, finite-difference Hessian to precondition DFT's relaxation (8 atoms): 10 s on 4 vCPUs (AMD EPYC).", "VASP, optB88-vdW relaxation (8 atoms, 3×3×3 k-mesh, 3 steps): 73 s on 16 vCPUs (Intel Xeon).", "VASP, optB88-vdW single point with band energies (8 atoms, 75 k-points, bands at 73 k-points): 1.7 min on 16 vCPUs (Intel Xeon).", "Together these used 73 vCPU-minutes."]}}